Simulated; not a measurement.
{"material": "amorphous Si₆₅Zn₃₅ oxide", "nominal_atomic_percent": {"O": 62.26, "Si": 24.53, "Zn": 13.21}, "how_its_cells_were_made": "The learned potential PET-MAD-S 1.6 cooled 6 melts of about 98 atoms (starting temperature 3700 to 4300 K) at 81 to 95 K/ps, with its pressure corrected to DFT's, to 45% of their starting temperature, and then to 300 K in a few ps. VASP, in r²SCAN+rVV10 without spin, then relaxed each glass's atoms and volume at 0 K. Springs kept the hot anions from pairing. So fast a quench leaves more disorder than a real glass has, and the composition may really crystallise or unmix.", "cell": "Number 4 of 6. One cell's values scatter about the glass's.", "atoms_in_the_cell": {"O": 61, "Si": 24, "Zn": 13}, "structure": {"method": "A learned potential's quench, last relaxed in r²SCAN+rVV10 by our DFT code.", "cubic_cell_side_angstrom": 11.022, "positions_angstrom": {"O": [[6.8, 3.26, 9.47], [10.44, 10.47, 8.12], [0.26, 4.41, 2.47], [4.23, 10.64, 7.53], [0.74, 6.92, 0.6], [2.74, 0.86, 10.69], [2.65, 3.29, 2.86], [6.03, 7.91, 1.3], [5.08, 5.46, 1.65], [7.37, 10.53, 4.07], [5.04, 9.53, 4.62], [0.7, 11.01, 1.02], [8.26, 7.34, 4.07], [7.1, 1.46, 0.29], [7.21, 8.78, 6.02], [4.56, 4.19, 5.24], [2.69, 8.55, 5.12], [2.51, 3.34, 6.65], [4.89, 2.29, 7.19], [0.08, 8.76, 9.9], [4.79, 6.91, 5.37], [0.27, 2.69, 4.87], [2.93, 5.86, 7.2], [10.5, 1.92, 7.31], [0.57, 8.09, 7.38], [0.84, 9.19, 2.85], [4.3, 9.84, 9.98], [3.67, 1.69, 4.97], [6.54, 5.32, 6.55], [2.91, 9.68, 1.13], [0.28, 1.29, 9.75], [2.27, 6.38, 9.58], [0.47, 4.82, 7.73], [7.4, 5.75, 10.49], [1.32, 5.49, 5.35], [2.48, 0.23, 3.12], [8.57, 4.86, 8.25], [9.41, 8.08, 0.82], [9.57, 9.38, 4.98], [3.89, 8.0, 8.19], [1.06, 2.57, 0.84], [4.89, 0.33, 1.08], [9.48, 4.01, 10.67], [4.94, 3.02, 0.52], [5.67, 2.04, 2.74], [2.02, 9.89, 8.59], [6.21, 0.78, 8.88], [8.73, 1.27, 9.2], [6.29, 0.27, 6.24], [9.03, 4.85, 4.62], [9.22, 7.09, 6.51], [2.3, 4.86, 0.78], [6.5, 5.39, 3.98], [4.8, 5.54, 9.14], [9.63, 10.98, 2.82], [0.85, 0.33, 5.58], [8.4, 5.59, 2.13], [4.04, 7.6, 3.03], [9.26, 0.98, 5.24], [3.5, 7.2, 0.59], [9.84, 6.49, 9.77]], "Si": [[1.73, 4.75, 6.78], [5.39, 0.75, 7.5], [3.58, 6.44, 8.61], [8.76, 5.14, 9.81], [8.62, 8.13, 5.46], [3.73, 10.69, 0.18], [5.73, 1.75, 1.12], [4.74, 7.06, 1.65], [4.15, 8.14, 4.52], [8.97, 10.77, 4.23], [1.73, 10.26, 2.05], [0.52, 9.32, 8.45], [8.06, 5.77, 3.68], [10.53, 7.56, 10.79], [5.56, 5.47, 5.3], [7.26, 1.75, 9.7], [1.19, 1.2, 0.02], [3.94, 2.88, 6.01], [1.59, 3.79, 1.75], [3.61, 9.55, 8.55], [6.45, 10.01, 5.29], [10.73, 1.46, 5.77], [2.21, 6.35, 0.17], [10.2, 1.0, 8.61]], "Zn": [[10.05, 9.44, 1.95], [1.78, 7.26, 6.12], [7.64, 7.07, 0.92], [10.95, 4.53, 4.39], [10.53, 6.45, 7.85], [4.39, 0.76, 3.43], [1.88, 1.87, 4.16], [9.74, 4.44, 1.39], [1.24, 9.81, 4.67], [8.52, 5.21, 6.43], [5.71, 4.7, 10.87], [6.33, 4.61, 8.27], [4.5, 3.78, 2.4]]}}, "density": {"method": "The volume that VASP's r²SCAN+rVV10 gave after the learned potential's quench.", "known_error": "It was 4% from the measured density (root mean square) in 45 oxide glasses and dense films.", "g_per_cm3": 3.1}, "thermal_conductivity": {"method": "Calculated by the harmonic theory of Allen and Feldman, in r²SCAN+rVV10 without spin, by our plane-wave PAW DFT code. That relaxed the cell's atoms again at its volume, to 0.003 eV/Å, and found its force constants by perturbation theory, at 500 eV and Γ. They were interpolated to 4×4×4 wavevectors, with the long-ranged forces of the Born charges. A mode's diffusivity sums its couplings to the others by the heat flux, and we gave that sum's delta function a Gaussian's standard deviation of 1.4 meV, which is four spacings of the lower half of the modes. The modes have Bose–Einstein statistics, and the structure is frozen at every temperature. Anharmonicity, the long free paths of sound waves, any electrons' heat and a film's interfaces are left out.", "known_error": "It usually reads low, and it failed its check on films. For about 55 bulk oxide glasses at room temperature, it gave a median 0.8 of the measured value, and 0.65 to 1.1 for eight in ten. About a quarter of those were measured as diffusivities, which we multiplied by our own heat capacities. For 19 oxide and nitride films the median was 0.8 too, but that range was 0.5 to 1.6, and it predicted the changes between one laboratory's films no better than assuming none. In–Zn and In–Ga–Zn oxides read 0.45 to 0.75, and no oxide of Hf or Zr could be checked. Other temperatures are nearly unchecked, and the cold values can be much lower still, as Si₃N₄'s was at 100 K.", "at_300_k_w_per_m_k": 0.721, "along_x_y_and_z_at_300_k_w_per_m_k": [0.772, 0.72, 0.67], "by_temperature_w_per_m_k": {"100 K": 0.406, "150 K": 0.531, "200 K": 0.616, "250 K": 0.676, "300 K": 0.721, "400 K": 0.783, "500 K": 0.822, "600 K": 0.848}}, "dielectric_response": {"method": "Perturbation theory in r²SCAN+rVV10 by our DFT code, on a shifted 2×2×2 mesh, with the ions' part from the harmonic modes at Γ. One soft mode can dominate that part in a cell.", "known_error": "These weren't themselves checked against measurements. In 356 oxide cells both constants were a median 2% above those of a method in VASP, whose static constant erred by about 25% against measured oxides. That one was 1.6 to 1.8 times too high for five of nine films with much La or Zr, and only 0.4 to 0.6 of the four highest measured constants, those of Nb₂O₅, SrTa₂O₆, LaLuO₃ and a bismuth borate.", "electronic_dielectric_constant": 2.52, "static_dielectric_constant": 6.64, "mean_born_charges_e": {"O": -1.69, "Si": 3.2, "Zn": 2.02}}, "run_times": ["r²SCAN+rVV10 relaxation, perturbation theory with a field and Allen–Feldman sums in our DFT code (98 atoms): 449 s on 16 vCPUs (AMD EPYC)."]}